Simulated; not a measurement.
{"molecule": "Mo(SiH3)F5", "what": "How pentafluoro(silyl)molybdenum ionises, takes up an electron and breaks into ions, in the gas", "formula": "H3F5MoSi", "ligands": {"SiH3": "silyl"}, "about": "Each species is calculated as one molecule in vacuum, in its lowest form found. Molecules are chosen to fill series, and some have never been made.", "series": ["The ions of MoF5X, in the gas", "Ions by the loss of X from MoF5X, in the gas", "Ions by the loss of F from MoF5X, in the gas"], "method": {"program": "PySCF 2.15.1, with density fitting. Our own code converges most of its orbitals, by direct minimisation, moves the atoms, and does some of its sums in a faster order.", "structures": "Relaxed in ωB97X-D3(BJ) and def2-TZVP (def2-SVP on C and H past 12 atoms), with core potentials beyond Kr, and with diffuse s and p functions for an anion. Differences of its forces gave the harmonic vibrations. Hirshfeld's charges and spins rest on spherical, spin-restricted Hartree–Fock atoms in their ground configurations, with fractional fillings.", "search": "A neutral's shapes, conformers and spins were searched with the learned potential OrbMol-v2, and then with DFT. Each ion was relaxed in its likely spins, first in def2-SVP, from the neutral's structure, from forms that the potential proposed and, with up to 8 atoms, from stretched and bent ones. It's the lowest form that any start reached, even if its bonds changed. Other isomers weren't searched for, and may lie lower. For Mo(SiH3)F5⁻, a low form with other bonds that the search had passed over was then tried in ωB97M-V. Whatever its spin, such a further form is given only if, with the shared terms, it's over 0.05 eV below the first in ωB97M-V, and below it in another functional too.", "energies": "Differences of single points on those structures, with all electrons and scalar relativity (X2C), in x2c-TZVPPall with diffuse s, p and d functions (on H, x2c-TZVPall with a diffuse s). Each electronic state is the lowest found in ωB97X-D3(BJ), and the other methods start from it. Open shells are unrestricted, and so is a singlet where that was found to lower it. The main method is ωB97M-V, whose VV10 term is added after convergence, and B2GP-PLYP is a double hybrid. Each species has the spin that is lowest in ωB97M-V, unless all three other functionals put another lower. PBE0, and r²SCAN more so, tend to spread a hole or an extra electron too widely, which makes such ions too stable. An anion counts only if it holds its electron, in ωB97M-V and at its own structure, since the energy of one that doesn't depends on the basis.", "CCSD(T)": "On BHandHLYP's determinant of the same state, in x2c-QZVPPall with diffuse s to f functions (on H, x2c-TZVPPall with diffuse s and p). The empty orbitals are cut to the natural ones with fillings over about 10⁻⁴, and MP2 adds the rest. The valence is correlated, with the outer core of groups 1 to 12 and the filled d shell of groups 13 and 14. It isn't extrapolated to a complete basis.", "shared_terms": "Every method's value includes the same spin–orbit shift, from two-component X2C with Boettger's screening, in a split-valence basis, with 30% exact and 70% non-collinear Slater exchange, whose spin part is scaled where a transition metal's spin would otherwise change. In tests that scaling itself lowered a state by up to 0.14 eV (2% of an ionisation energy), and which states had it isn't recorded. The shift can also miss much of a degenerate level's lowering, which matters most in small radicals of heavy metals. Adiabatic values and thresholds are for 0 K, with the same unscaled zero-point energies. Vertical ones have none. An affinity is positive where the anion lies below the neutral.", "neutrals_whose_search_was_refined_in_PBE0-D3(BJ)_in_dft": ["Mo(SiH3)F5", "MoF5", "SiH3"]}, "checks_against_measurements": ["On 24 measured vertical ionisation energies of transition metals' compounds (d⁰ and d¹⁰ halides and oxides, metallocenes and two carbonyls), ωB97M-V is off by a mean of 0.22 eV (2.3%), which passes the limit of 5% that was set beforehand, as do its trends. It had no case like this one, so this counts as unchecked.", "On 23 measured adiabatic ionisation energies of transition metals' compounds (small oxides, carbonyls, Cp compounds and three monofluorides), ωB97M-V is off by a mean of 0.22 eV (2.9%), which passes the limit of 5% that was set beforehand, as do its trends. It had no case like this one, so this counts as unchecked.", "On 36 measured adiabatic electron affinities of transition metals' compounds (mostly oxides and carbonyls, with only two halides), ωB97M-V is off by a mean of 0.20 eV (9.8%), which passes the limit of 12% that was set beforehand, as do its trends. It had no case like this one, so this counts as unchecked.", "On 14 measured vertical detachment energies (two thirds of them of metal halides' closed-shell anions), ωB97M-V is off by a mean of 0.13 eV (2.7%), but that is too few to judge. It gave no value for 1 more. Its mean signed error is -2.0%, and its largest is 0.22 eV. Its differences between related molecules are 17% off, and 5 of the 5 that are clearly not zero have the right sign. The other methods' mean errors are PBE0-D3(BJ) 11.1% on 14, r²SCAN-D4 15.0% on 14, B2GP-PLYP-D3(BJ) 5.4% on 14, CCSD(T) 1.2% on 14.", "On 16 measured thresholds of dissociative ionisation (of halomethanes, three hydrides and three carbonyls), ωB97M-V is off by a mean of 0.25 eV (2.1%), which passes the limit of 3% that was set beforehand, as do its trends. It had no case like this one, so this counts as unchecked.", "Vertical affinities and the other thresholds have no check of their own."], "check_of_the_search": "120 of these molecules, of up to 25 atoms, were drawn at random and calculated again from other starts, with twice the search. Of 63 main-group ones, 59 kept their ionisation energies and adiabatic affinity within 0.05 eV (about 0.5% of an ionisation energy), and in 1 a value changed by over 0.2 eV or only one search found the ion. Of 57 with a transition metal, 54 kept their ionisation energies and adiabatic affinity within 0.05 eV (about 0.5% of an ionisation energy), and in none a value changed by over 0.2 eV or only one search found the ion.", "check_in_a_second_code": "Psi4 1.11 repeated ωB97M-V's single points for 56 small molecules drawn at random, from its own first guess and with no search for the electronic state. Of 99 adiabatic ionisation energies and affinities, 88 agree within 0.02 eV (about 0.2% of an ionisation energy, or 1% of an affinity), and 9 differ by over 0.1 eV. In 8 of those Psi4's total energies are the higher, as they would be if it stopped in a higher state. The median difference is 0.3 meV. ", "doubts": ["Some of these results are doubtful; see the notes after them."], "ionisation": {"vertical_ionisation_energy": {"eV": {"ωB97M-V": 10.71, "PBE0-D3(BJ)": 10.54, "r²SCAN-D4": 10.25, "B2GP-PLYP-D3(BJ)": 10.58, "CCSD(T)": 10.75}, "agreement": "They agree on its sign, and span 0.50 eV (5% of ωB97M-V's).", "of_which_eV": {"spin–orbit": 0.0}}, "adiabatic_ionisation_energy": {"the_ion_is": "rearranged", "eV": {"ωB97M-V": 6.68, "PBE0-D3(BJ)": 6.81, "r²SCAN-D4": 7.0, "B2GP-PLYP-D3(BJ)": 6.7, "CCSD(T)": 6.73}, "agreement": "They agree on its sign, and span 0.32 eV (5% of ωB97M-V's).", "of_which_eV": {"zero-point": 0.01, "spin–orbit": 0.0}}, "the_ion's_relaxation_from_the_neutral's_structure_in_ωB97M-V_eV": -4.04, "the_orbital_that_is_emptied_in_ωB97M-V": {"percent_on": {"Mo 4d": 38, "F 2p": 24, "Si 3p": 23, "H 1s": 6, "beyond the free atoms' filled and partly filled shells": 6}, "rms_radius_Å": 1.7, "without_that_electron_it_is_a": "doublet"}, "notes": ["Mo(SiH3)F5⁺ has 1 new Si–F contact at a bonding distance (1.73 Å).", "A spectrum is unlikely to show the adiabatic value, since that form is so unlike the neutral, and a barrier may lie between them."]}, "attachment": {"vertical_electron_affinity": {"eV": {"ωB97M-V": 2.86, "PBE0-D3(BJ)": 2.79, "r²SCAN-D4": 2.45, "B2GP-PLYP-D3(BJ)": 2.75, "CCSD(T)": 2.85}, "agreement": "They agree on its sign, and span 0.41 eV (14% of ωB97M-V's).", "of_which_eV": {"spin–orbit": 0.0}}, "adiabatic_electron_affinity": {"eV": {"ωB97M-V": 3.64, "PBE0-D3(BJ)": 3.54, "r²SCAN-D4": 3.31, "B2GP-PLYP-D3(BJ)": 3.55, "CCSD(T)": 3.63}, "agreement": "They agree on its sign, and span 0.33 eV (9% of ωB97M-V's).", "of_which_eV": {"zero-point": 0.06, "spin–orbit": 0.0}}, "anion's_vertical_detachment_energy": {"eV": {"ωB97M-V": 4.37, "PBE0-D3(BJ)": 4.24, "r²SCAN-D4": 3.86, "B2GP-PLYP-D3(BJ)": 4.17, "CCSD(T)": 4.27}, "agreement": "They agree on its sign, and span 0.51 eV (12% of ωB97M-V's).", "of_which_eV": {"spin–orbit": 0.0}}, "the_ion's_relaxation_from_the_neutral's_structure_in_ωB97M-V_eV": -0.72, "the_extra_electron's_orbital_in_the_relaxed_anion_in_ωB97M-V": {"percent_on": {"Mo 4d": 70, "F 2p": 24, "beyond the free atoms' filled and partly filled shells": 5}, "rms_radius_Å": 1.3, "without_that_electron_it_is_a": "singlet"}}, "breaking": {"a_threshold_is": "The least energy that an electron has to bring, for two parts at rest in their lowest forms. An ion can appear later than that, since no barrier or rate of breaking is calculated, and attachment happens only at the molecule's resonances, which aren't calculated either. A negative threshold means that the step gives out energy. To break a bond into neutrals or an ion pair, an electron usually has to excite the molecule first, which can take several eV more than the energy given. Only the breaks that are listed were calculated, and another, such as one within a ligand or the loss of H2 or HX, may need less.", "breaks": [{"parts": [{"species": "MoF5", "name": "molybdenum pentafluoride", "spins": {"MoF5": "doublet", "MoF5⁺": "singlet", "MoF5⁻": "triplet"}, "in_ωB97M-V_eV": {"adiabatic ionisation energy": 10.23, "adiabatic electron affinity": 3.35}}, {"species": "SiH3", "name": "silyl radical", "spins": {"SiH3": "doublet", "SiH3⁺": "singlet", "SiH3⁻": "singlet"}, "in_ωB97M-V_eV": {"adiabatic ionisation energy": 7.97, "adiabatic electron affinity": 1.45}}], "thresholds": [{"bond dissociation energy at 0 K": "Mo(SiH3)F5 → MoF5 + SiH3", "eV": {"ωB97M-V": 0.97, "PBE0-D3(BJ)": 0.89, "r²SCAN-D4": 1.04, "B2GP-PLYP-D3(BJ)": 1.01, "CCSD(T)": 1.0}, "agreement": "They agree on its sign, and span 0.15 eV (15% of ωB97M-V's).", "of_which_eV": {"zero-point": -0.14, "spin–orbit": -0.01}}, {"dissociative ionisation": "e⁻ + Mo(SiH3)F5 → MoF5⁺ + SiH3 + 2 e⁻", "eV": {"ωB97M-V": 11.2, "PBE0-D3(BJ)": 10.96, "r²SCAN-D4": 10.72, "B2GP-PLYP-D3(BJ)": 10.98, "CCSD(T)": 11.1}, "agreement": "They agree on its sign, and span 0.48 eV (4% of ωB97M-V's).", "of_which_eV": {"zero-point": -0.09, "spin–orbit": 0.0}, "dissociation_energy_of_Mo(SiH3)F5⁺_into_these_in_ωB97M-V_eV": 4.53}, {"dissociative ionisation": "e⁻ + Mo(SiH3)F5 → MoF5 + SiH3⁺ + 2 e⁻", "eV": {"ωB97M-V": 8.95, "PBE0-D3(BJ)": 9.12, "r²SCAN-D4": 9.38, "B2GP-PLYP-D3(BJ)": 9.03, "CCSD(T)": 9.1}, "agreement": "They agree on its sign, and span 0.43 eV (5% of ωB97M-V's).", "of_which_eV": {"zero-point": -0.12, "spin–orbit": -0.01}, "dissociation_energy_of_Mo(SiH3)F5⁺_into_these_in_ωB97M-V_eV": 2.27}, {"dissociative attachment": "e⁻ + Mo(SiH3)F5 → MoF5⁻ + SiH3", "eV": {"ωB97M-V": -2.37, "PBE0-D3(BJ)": -2.27, "r²SCAN-D4": -1.84, "B2GP-PLYP-D3(BJ)": -2.24, "CCSD(T)": -2.36}, "agreement": "They agree on its sign, and span 0.53 eV (22% of ωB97M-V's).", "of_which_eV": {"zero-point": -0.18, "spin–orbit": 0.0}, "dissociation_energy_of_Mo(SiH3)F5⁻_into_these_in_ωB97M-V_eV": 1.27}, {"dissociative attachment": "e⁻ + Mo(SiH3)F5 → MoF5 + SiH3⁻", "eV": {"ωB97M-V": -0.47, "PBE0-D3(BJ)": -0.42, "r²SCAN-D4": -0.23, "B2GP-PLYP-D3(BJ)": -0.23, "CCSD(T)": -0.37}, "agreement": "They agree on its sign, and span 0.24 eV (51% of ωB97M-V's).", "of_which_eV": {"zero-point": -0.19, "spin–orbit": -0.01}, "dissociation_energy_of_Mo(SiH3)F5⁻_into_these_in_ωB97M-V_eV": 3.17}, {"ion pair": "e⁻ + Mo(SiH3)F5 → MoF5⁻ + SiH3⁺ + e⁻", "eV": {"ωB97M-V": 5.6, "PBE0-D3(BJ)": 5.95, "r²SCAN-D4": 6.5, "B2GP-PLYP-D3(BJ)": 5.78, "CCSD(T)": 5.73}, "agreement": "They agree on its sign, and span 0.90 eV (16% of ωB97M-V's).", "of_which_eV": {"zero-point": -0.15, "spin–orbit": 0.0}}]}, {"parts": [{"species": "Mo(SiH3)F4", "name": "tetrafluoro(silyl)molybdenum", "spins": {"Mo(SiH3)F4": "doublet", "Mo(SiH3)F4⁺": "triplet", "Mo(SiH3)F4⁻": "triplet"}, "in_ωB97M-V_eV": {"adiabatic ionisation energy, to Mo(SiH3)F4⁺ (rearranged)": 7.36, "adiabatic electron affinity": 3.31}, "notes": ["Mo(SiH3)F4⁺ has 1 new Si–F contact at a bonding distance (1.75 Å).", "In the search's def2-SVP, the lowest form with the neutral's bonds is a singlet 1.5 eV higher, which may not be a minimum."]}, {"species": "F", "name": "fluorine atom", "spins": {"F": "doublet", "F⁺": "triplet", "F⁻": "singlet"}, "in_ωB97M-V_eV": {"adiabatic ionisation energy": 17.43, "adiabatic electron affinity": 3.34}}], "thresholds": [{"bond dissociation energy at 0 K": "Mo(SiH3)F5 → Mo(SiH3)F4 + F", "eV": {"ωB97M-V": 3.48, "PBE0-D3(BJ)": 3.43, "r²SCAN-D4": 3.86, "B2GP-PLYP-D3(BJ)": 3.5, "CCSD(T)": 3.51}, "agreement": "They agree on its sign, and span 0.43 eV (12% of ωB97M-V's).", "of_which_eV": {"zero-point": -0.11, "spin–orbit": 0.0}}, {"dissociative ionisation": "e⁻ + Mo(SiH3)F5 → Mo(SiH3)F4⁺ (rearranged) + F + 2 e⁻", "eV": {"ωB97M-V": 10.83, "PBE0-D3(BJ)": 10.97, "r²SCAN-D4": 11.59, "B2GP-PLYP-D3(BJ)": 10.96, "CCSD(T)": 10.99}, "agreement": "They agree on its sign, and span 0.76 eV (7% of ωB97M-V's).", "of_which_eV": {"zero-point": -0.07, "spin–orbit": 0.0}, "dissociation_energy_of_Mo(SiH3)F5⁺_into_these_in_ωB97M-V_eV": 4.16}, {"dissociative ionisation": "e⁻ + Mo(SiH3)F5 → Mo(SiH3)F4 + F⁺ + 2 e⁻", "eV": {"ωB97M-V": 20.91, "PBE0-D3(BJ)": 20.87, "r²SCAN-D4": 21.38, "B2GP-PLYP-D3(BJ)": 20.87, "CCSD(T)": 20.83}, "agreement": "They agree on its sign, and span 0.55 eV (3% of ωB97M-V's).", "of_which_eV": {"zero-point": -0.11, "spin–orbit": 0.0}, "dissociation_energy_of_Mo(SiH3)F5⁺_into_these_in_ωB97M-V_eV": 14.23}, {"dissociative attachment": "e⁻ + Mo(SiH3)F5 → Mo(SiH3)F4⁻ + F", "eV": {"ωB97M-V": 0.16, "PBE0-D3(BJ)": 0.24, "r²SCAN-D4": 0.81, "B2GP-PLYP-D3(BJ)": 0.29, "CCSD(T)": 0.2}, "agreement": "They agree on its sign, and span 0.65 eV (406% of ωB97M-V's).", "of_which_eV": {"zero-point": -0.15, "spin–orbit": 0.0}, "dissociation_energy_of_Mo(SiH3)F5⁻_into_these_in_ωB97M-V_eV": 3.81}, {"dissociative attachment": "e⁻ + Mo(SiH3)F5 → Mo(SiH3)F4 + F⁻", "eV": {"ωB97M-V": 0.14, "PBE0-D3(BJ)": 0.21, "r²SCAN-D4": 0.57, "B2GP-PLYP-D3(BJ)": 0.15, "CCSD(T)": 0.17}, "agreement": "They agree on its sign, and span 0.43 eV (307% of ωB97M-V's).", "of_which_eV": {"zero-point": -0.11, "spin–orbit": 0.0}, "dissociation_energy_of_Mo(SiH3)F5⁻_into_these_in_ωB97M-V_eV": 3.78}, {"ion pair": "e⁻ + Mo(SiH3)F5 → Mo(SiH3)F4⁺ (rearranged) + F⁻ + e⁻", "eV": {"ωB97M-V": 7.5, "PBE0-D3(BJ)": 7.75, "r²SCAN-D4": 8.3, "B2GP-PLYP-D3(BJ)": 7.61, "CCSD(T)": 7.64}, "agreement": "They agree on its sign, and span 0.80 eV (11% of ωB97M-V's).", "of_which_eV": {"zero-point": -0.07, "spin–orbit": 0.0}}]}], "notes": ["In ωB97M-V the lowest dissociative ionisation here is e⁻ + Mo(SiH3)F5 → MoF5 + SiH3⁺ + 2 e⁻, at 8.95 eV. It's the lowest in the other methods too.", "In ωB97M-V the lowest dissociative attachment here is e⁻ + Mo(SiH3)F5 → MoF5⁻ + SiH3, at -2.37 eV. It's the lowest in the other methods too."]}, "structures": [{"species": "Mo(SiH3)F5", "spin": "singlet", "in_ωB97X-D3(BJ)": {"parts": [{"part": "Mo", "count": 1, "Hirshfeld_charge_e": 0.95}, {"part": "SiH3", "count": 1, "distances_Å": {"Mo–Si": 2.533}, "Hirshfeld_charge_e": 0.12}, {"part": "F", "count": 2, "distances_Å": {"Mo–F": 1.859}, "Hirshfeld_charge_e": -0.21}, {"part": "F", "count": 2, "distances_Å": {"Mo–F": 1.835}, "Hirshfeld_charge_e": -0.22}, {"part": "F", "count": 1, "distances_Å": {"Mo–F": 1.848}, "Hirshfeld_charge_e": -0.19}], "angles_degrees": {"F–Mo–F": [81, 86, 99, 128, 146], "F–Mo–Si": [72, 76, 126]}, "zero_point_energy_eV": 1.032, "atoms_Å": "Mo 0.000 0.000 0.000; Si -0.565 -2.426 -0.460; H 0.745 -3.104 -0.387; H -1.467 -2.787 0.652; H -1.202 -2.535 -1.783; F 0.458 -0.230 -1.786; F 1.680 0.738 0.042; F -0.809 1.094 1.230; F 0.556 -0.992 1.457; F -1.696 0.075 -0.757"}}, {"species": "Mo(SiH3)F5⁺", "spin": "doublet", "⟨S²⟩_in_ωB97M-V": 0.75, "starts_relaxed": {"by the learned potential": 18, "by DFT": 2}, "in_ωB97X-D3(BJ)": {"parts": [{"part": "Mo", "count": 1, "Hirshfeld_charge_e": 1.2, "Hirshfeld_spin": 0.79}, {"part": "SiH3", "count": 1, "distances_Å": {"Mo–Si": 3.677}, "Hirshfeld_charge_e": 0.43, "Hirshfeld_spin": 0.0}, {"part": "F", "count": 2, "distances_Å": {"Mo–F": 1.772}, "Hirshfeld_charge_e": -0.11, "Hirshfeld_spin": 0.02}, {"part": "F", "count": 2, "distances_Å": {"Mo–F": 1.793}, "Hirshfeld_charge_e": -0.14, "Hirshfeld_spin": 0.09}, {"part": "F", "count": 1, "distances_Å": {"Mo–F": 2.133}, "Hirshfeld_charge_e": -0.14, "Hirshfeld_spin": 0.01}], "angles_degrees": {"F–Mo–F": [82, 84, 96, 98, 111, 114, 130, 179], "F–Mo–Si": [16, 66, 90, 164]}, "zero_point_energy_eV": 1.045, "atoms_Å": "Mo 0.000 0.000 0.000; Si -1.715 -3.149 -0.812; H -0.519 -3.740 -1.426; H -1.885 -3.440 0.618; H -2.937 -3.186 -1.621; F 0.545 0.146 -1.680; F 1.101 1.243 0.677; F -1.464 0.609 0.787; F 0.723 -1.445 0.791; F -1.329 -1.463 -0.802"}}, {"species": "Mo(SiH3)F5⁻", "spin": "doublet", "⟨S²⟩_in_ωB97M-V": 0.76, "starts_relaxed": {"by the learned potential": 18, "by DFT": 3}, "in_ωB97X-D3(BJ)": {"parts": [{"part": "Mo", "count": 1, "Hirshfeld_charge_e": 0.74, "Hirshfeld_spin": 0.83}, {"part": "SiH3", "count": 1, "distances_Å": {"Mo–Si": 2.512}, "Hirshfeld_charge_e": -0.22, "Hirshfeld_spin": 0.0}, {"part": "F", "count": 2, "distances_Å": {"Mo–F": 1.904}, "Hirshfeld_charge_e": -0.32, "Hirshfeld_spin": 0.07}, {"part": "F", "count": 1, "distances_Å": {"Mo–F": 1.911}, "Hirshfeld_charge_e": -0.33, "Hirshfeld_spin": 0.03}, {"part": "F", "count": 1, "distances_Å": {"Mo–F": 1.931}, "Hirshfeld_charge_e": -0.29, "Hirshfeld_spin": 0.01}, {"part": "F", "count": 1, "distances_Å": {"Mo–F": 1.858}, "Hirshfeld_charge_e": -0.26, "Hirshfeld_spin": -0.01}], "angles_degrees": {"F–Mo–F": [78, 85, 91, 92, 95, 96, 123, 159, 170], "F–Mo–Si": [68, 91, 92, 146]}, "zero_point_energy_eV": 0.97, "atoms_Å": "Mo 0.000 0.000 0.000; Si -0.848 -2.363 -0.081; H 0.209 -3.294 -0.566; H -1.266 -2.821 1.273; H -2.034 -2.597 -0.973; F 1.105 -0.264 -1.528; F 1.257 1.209 0.779; F -1.305 0.444 1.315; F 1.029 -1.167 1.145; F -1.288 0.526 -1.231"}}], "notes_on_the_results": {"doubts": ["CCSD(T) is unsure, since its triples move it by 0.78 eV for e⁻ + Mo(SiH3)F5 → Mo(SiH3)F4⁺ (rearranged) + F + 2 e⁻ (and over 0.6 eV for 3 more thresholds).", "The methods disagree on the form of Mo(SiH3)F5⁻: another is lower in ωB97M-V, by up to 0.13 eV."]}, "run_times": ["ωB97X-D3(BJ) relaxations of a neutral species, with its vibrations, and its single points in four functionals and with spin–orbit coupling, and its ions at that structure, its Hartree–Fock orbitals and its dipole in small fields, in PySCF, 2 runs (9 to 10 atoms): 1,124 to 1,264 s each on 8 vCPUs (AMD EPYC).", "CCSD(T) in a quadruple-zeta basis, in PySCF, 18 runs (6 to 10 atoms): 188 to 7,425 s each on 32 vCPUs (AMD EPYC, Intel Xeon).", "search over the ions' shapes, conformers and spins, with the learned potential OrbMol-v2, 4 runs (4 to 10 atoms): 14 to 56 s each on 4 vCPUs (AMD EPYC).", "ωB97X-D3(BJ) relaxations of a cation, with its vibrations, and its single points in four functionals and with spin–orbit coupling, in PySCF, 2 runs (9 to 10 atoms): 556 to 899 s each on 8 vCPUs (AMD EPYC).", "ωB97X-D3(BJ) relaxations of an anion, with its vibrations, and its single points in four functionals and with spin–orbit coupling, in PySCF, 2 runs (9 to 10 atoms): 1,093 to 1,165 s each on 8 vCPUs (AMD EPYC).", "ωB97X-D3(BJ) relaxations of an anion, with its vibrations, and its single points in four functionals and with spin–orbit coupling, in PySCF, 4 runs (1 to 10 atoms): 13 to 2,392 s each on 4 vCPUs (AMD EPYC, Intel Xeon).", "ωB97X-D3(BJ) relaxations of a neutral species, with its vibrations, and its single points in four functionals and with spin–orbit coupling, and its ions at that structure, its Hartree–Fock orbitals and its dipole in small fields, in PySCF, 3 runs (1 to 6 atoms): 14 to 925 s each on 4 vCPUs (AMD EPYC, Intel Xeon).", "ωB97X-D3(BJ) relaxations of a cation, with its vibrations, and its single points in four functionals and with spin–orbit coupling, in PySCF, 3 runs (1 to 6 atoms): 10 to 471 s each on 4 vCPUs (AMD EPYC).", "CCSD(T) in a quadruple-zeta basis, in PySCF, 6 runs (1 to 4 atoms): 7 to 25 s each on 4 vCPUs (AMD EPYC).", "search over shapes, conformers and spins, with the learned potential OrbMol-v2 (9 atoms): 23 s on 4 vCPUs (AMD EPYC)."]}